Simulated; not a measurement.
{"formula": "RuC4O4", "space_group": "Ibam", "property": "electronic permittivity and Born charges", "method": {"name": "HSE06 perturbation theory, with the ions held, on the structure from r²SCAN+rVV10", "program": "dft", "known_error": "In our tests of HSE06 on 19 crystals without moments, the electronic permittivity was typically 2% from the measured one, and at worst 35% too low."}, "notes": ["The indices and the reflectance, at normal incidence, hold well below the gap and above the vibrations, and the polarisability is by Clausius and Mossotti's relation. A single permittivity is a mean over directions, and the single index and the reflectance follow from the mean electronic permittivity. The principal indices are listed lowest first, and the birefringence is their spread.", "Tensors have x along a and y in the plane of a and b, and a Born tensor is that of the atom at its site's listed position, with a row for each direction of the field. An element's sites are numbered in the structure's order.", "The structure's stability wasn't tested in HSE06.", "The remaining notes are on the crystal's structure and ground state.", "The gap in r²SCAN+rVV10 is typically 20 to 30% too narrow, by our tests."], "structure": {"cell": {"a": 6.768, "b": 13.975, "c": 5.726}, "sites": [["Ru", "4c", 0, 0, 0], ["C", "8j", 0.1211, 0.1257, 0], ["C", "8j", 0.2578, 0.9403, 0], ["O", "8j", 0.0904, 0.4045, 0], ["O", "8j", 0.1923, 0.1998, 0]], "relaxed_in": "r²SCAN+rVV10", "starting_structure": "a calculated one from the Materials Project"}, "values": {"electronic_permittivity": 3.47, "refractive_index": 1.86, "principal_refractive_indices": [1.708, 1.769, 2.091], "birefringence": 0.383, "reflectance_below_the_gap": 0.091, "electronic_polarisability_Å3_per_formula_unit": 14.6, "electronic_permittivity_tensor": [[3.13, 0, 0], [0, 2.92, 0], [0, 0, 4.37]], "born_charges_e": [{"site": "Ru", "mean": -3.63, "tensor": [[-2.74, 0.02, 0], [-0.09, -2.36, 0], [0, 0, -5.79]]}, {"site": "C1", "mean": 2.03, "tensor": [[1.15, 1.21, 0], [1.08, 2.93, 0], [0, 0, 2.01]]}, {"site": "C2", "mean": 2.09, "tensor": [[3.27, -1.26, 0], [-0.98, 0.97, 0], [0, 0, 2.04]]}, {"site": "O1", "mean": -1.19, "tensor": [[-2.38, -0.93, 0], [-0.74, -0.6, 0], [0, 0, -0.58]]}, {"site": "O2", "mean": -1.12, "tensor": [[-0.67, -0.95, 0], [-0.84, -2.11, 0], [0, 0, -0.57]]}]}, "ground_state": {"method": "r²SCAN+rVV10", "program": "dft", "energy_above_hull_meV_per_atom": 230, "magnetic_order": "none"}, "run_times": {"this_property": ["HSE06 single point (18 atoms, 16 k-points): 19 s on 16 vCPUs (Intel Xeon).", "HSE06 DFPT permittivity and Born charges with their ground state (18 atoms, 16 k-points, further k-points of its own for the field's response): 2.9 min on 16 vCPUs (Intel Xeon).", "Together these used 52 vCPU-minutes."]}}